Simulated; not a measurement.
{"formula": "C8H12CdN10O2", "space_group": "Cc", "property": "effective masses", "method": {"name": "r²SCAN+rVV10 without spin–orbit coupling or phonons, as the bare bands' conductivity masses, averaged over each edge's carriers at 300 K", "program": "The DFT code and BoltzTraP2 26.3.1"}, "notes": ["A carrier's mass is the harmonic mean over directions.", "The distance to the next band is the least at one k-point, among the states within 0.1 eV of the edge.", "A density-of-states mass gives the effective density of states at 300 K, and can lie under the conductivity mass where a band isn't parabolic.", "Values are capped at 50 mₑ. A heavier mass is only rough, and the interpolation's noise can make it far too light.", "Coordinates of k are in the reciprocal axes of the conventional cell.", "The remaining notes are on the crystal's structure and ground state.", "The gap in r²SCAN+rVV10 is typically 20 to 30% too narrow, by our tests."], "caution": "Some of these results are doubtful; see the notes after them.", "values": {"electron_mass_mₑ": 9.4, "electron_masses_by_direction_mₑ": {"at 9° from the normal to the bc plane": 5.7, "at 9° from c": 7.5, "along b": "over 50"}, "electron_density_of_states_mass_mₑ": 7.6, "effective_density_of_conduction_states_at_300_K_per_cm3": 5.3e+20, "conduction_bottom_at": "zone-boundary point k = (0.5, 0.5, 0)", "distance_to_the_next_conduction_band_eV": 0.0, "hole_mass_mₑ": 15, "hole_masses_by_direction_mₑ": {"at 7° from [101]": 11, "along b": 14, "at 12° from [10−1]": 28}, "hole_density_of_states_mass_mₑ": 11, "effective_density_of_valence_states_at_300_K_per_cm3": 9.2e+20, "valence_top_at": "near k = (0.22, 0, −0.36)", "distance_to_the_next_valence_band_eV": 0.0}, "structure": {"cell": {"a": 9.07, "b": 18.786, "c": 8.428, "beta": 112.75}, "sites": [["Cd", "4a", -0.0017, 0.1322, -0.0008], ["C", "4a", 0.004, 0.016, 0.698], ["C", "4a", 0.0082, 0.4379, 0.8308], ["C", "4a", 0.1598, 0.4375, 0.7918], ["C", "4a", 0.2819, 0.4856, 0.9174], ["C", "4a", 0.2849, 0.2345, 0.2862], ["C", "4a", 0.3125, 0.1751, 0.7201], ["C", "4a", 0.3298, 0.226, 0.5908], ["C", "4a", 0.4639, 0.1717, 0.8841], ["O", "4a", 0.2794, 0.4494, 0.3948], ["O", "4a", 0.3755, 0.2878, 0.6294], ["N", "4a", 0.0501, 0.0518, 0.2111], ["N", "4a", 0.0896, 0.0517, 0.8418], ["N", "4a", 0.1693, 0.057, 0.3674], ["N", "4a", 0.1927, 0.0037, 0.9452], ["N", "4a", 0.2082, 0.2095, 0.1264], ["N", "4a", 0.2292, 0.2587, 0.0212], ["N", "4a", 0.2892, 0.1985, 0.4297], ["N", "4a", 0.3156, 0.3099, 0.1131], ["N", "4a", 0.3533, 0.2966, 0.2813], ["N", "4a", 0.388, 0.4522, 0.0589], ["H", "4a", -0.0037, 0.2753, 0.4395], ["H", "4a", 0.0641, 0.3508, 0.3596], ["H", "4a", 0.0322, 0.4162, 0.9587], ["H", "4a", 0.1335, 0.4588, 0.6631], ["H", "4a", 0.2063, 0.3835, 0.7978], ["H", "4a", 0.2142, 0.1956, 0.752], ["H", "4a", 0.2785, 0.1224, 0.6636], ["H", "4a", 0.2497, 0.1462, 0.4113], ["H", "4a", 0.3706, 0.3982, 0.0701], ["H", "4a", 0.4423, 0.138, 0.9783], ["H", "4a", 0.4151, 0.094, 0.236], ["H", "4a", 0.4618, 0.0082, 0.3244]], "relaxed_in": "r²SCAN+rVV10", "starting_structure": "a measured one from the Crystallography Open Database"}, "ground_state": {"method": "r²SCAN+rVV10", "program": "dft", "energy_above_hull_meV_per_atom": 193, "magnetic_order": "none"}, "notes_on_the_results": {"notes": ["Electrons, whose edge lies at the zone-boundary point k = (0.5, 0.5, 0): 5.73 mₑ at 9° from the normal to the bc plane, 7.45 at 9° from c and 110 along b, with a harmonic mean of 9.45. Their density-of-states mass, with all bands and valleys, is 7.60 mₑ. At the edge's own wavevector, the next band lies 0.10 eV higher. Among the states within 0.1 eV of the edge, that vertical distance falls to zero.", "The remaining notes are on the crystal's structure and ground state.", "Its volume ends 6% smaller than in the measured structure from which it began."], "on_the_method": {"known_error": "We have no test on bands as narrow as its electrons' and holes', whose masses depend strongly on the functional, and whose real carriers often hop as small polarons."}}, "run_times": {"this_property": ["r²SCAN+rVV10 single point with band energies, 5 runs (66 atoms, 20 k-points): from 14 s (bands at 1 k-point) to 3.6 min (bands at 320 k-points) on 16 vCPUs (AMD EPYC), summing to 8.8 min.", "BoltzTraP2, band interpolation and Boltzmann transport (66 atoms, 16 bands, 177 irreducible k-points): 5 s on 4 vCPUs (AMD EPYC).", "Together these used 2.4 vCPU-hours."]}}